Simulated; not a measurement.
{"step": "CO2* → CO* + O*", "face": "tetragonal MoSi₂(110)", "about": "Part of a network of reactions for the thermal atomic layer deposition of MoSi2 on itself. The slab was cut from the crystal at rev-vdW-DF2's lattice (a = 3.215, c = 7.867 Å), and is 6.8 Å thick, with its lowest 50% of atoms held and Mo and Si outermost. In rev-vdW-DF2 its surface energy is 8% above that of the lowest face that was tried, (112), at chemical potentials midway between those of the film's equilibria with its two neighbouring solids. In rev-vdW-DF2's tests of this slab with Cl, CO and an adatom, a finer k-mesh than the energies' moved an energy of adsorption by up to 0.005 eV (0.2%), a wider cell (where the site was the same) by 0.007 eV (0.3%), and more held layers by 0.04 eV (2.1%), where the percentages are of those energies' mean size. The film is taken to be this form of the crystal, though it may grow in another, or be amorphous.", "method": "Plane-wave PAW DFT in our DFT code. rev-vdW-DF2 made the structures and vibrations, from starts that learned potentials proposed, and r²SCAN+rVV10, optB88-vdW and RPBE are single points on those structures. optB88-vdW is close kin to rev-vdW-DF2, so their agreement shows little, and RPBE has no dispersion, so it binds large fragments too weakly. A star marks what is adsorbed. Each fragment is alone in its cell on a clean face, where a film that grows is crowded and rough. Energies are electronic, with no zero-point energy unless they say so. The slab is Mo28Si56, with its lowest 42 atoms held, in a cell of 1.25 nm² by 22.5 Å, with a dipole correction. Its k-mesh is 2×2 shifted for structures and 3×3 for energies, which are extrapolated from a Gaussian smearing of 0.2 eV. Each energy had a search for lower electronic states. rev-vdW-DF2's also tested for a magnet, and the other methods have spin only where it found one. Wavenumbers are with the slab held still, so by the reduced mass the stretch of a bond to one of its atoms is too low, by up to about half where that atom is much the lighter. Reactants and products are each at their lowest found, and apart, from runs that aren't among those timed here. Free molecules and solids were relaxed in rev-vdW-DF2 too, in cells and meshes of their own, and each method has one cutoff for them and the slab. Atoms count as bonded within 1.22 times the sum of their covalent radii plus 0.1 Å, and hollows of different stacking aren't told apart.", "search": "The learned potential PET-MAD began 18 scans and 40 guesses with the bonds half made, and refined the lowest, which it also tried at 24 other places. Another learned potential climbed from 32 copies of the lowest tops. DFT tried 4 of the lowest paths, and a lower one may exist. Moves between sites and conformers are taken to be faster than the step. One calculator jumped between all these structures, which is the likely cause of any warning on its trajectory's energy.", "known_errors": ["Against 15 barriers of small molecules on Ru, Rh, Ir and NiAl, derived from measurements (three are those of functionals that match molecular beams, one of them RPBE), the mean absolute error was 0.41 eV (46% of the mean size) in rev-vdW-DF2, 0.50 (55%) in r²SCAN+rVV10, 0.35 (39%) in optB88-vdW and 0.16 (18%) in RPBE. On average rev-vdW-DF2 put the 7 from the gas 0.56 eV (77%) too low, the 5 splittings on the surface 0.29 eV (31%) too low and the 3 recombinations 0.28 eV (22%) too high. In rev-vdW-DF2, 29 differences between them of over 0.2 eV (0.87 on average) were 58% off, and 86% had the right sign. So rev-vdW-DF2 missed our pass mark (0.2 eV and 25%, with differences under 50% off and 85% right in sign). RPBE met it. Trends between faces are barely tested. No measured case had a halogen, a precursor or a large ligand, or was on Mo or a silicide.", "A random 162 steps were searched again on PET-MAD alone, about three times as hard and from another seed. In rev-vdW-DF2 its top was over 0.1 eV lower (about 14% of a typical barrier) in 24, and that much higher in 11. Only 10 of the lower ones were converged saddles that lead to the products, and those were at most 0.5 eV lower.", "As a test of the program alone, VASP made r²SCAN+rVV10 single points on the same structures for 1099 steps of smaller fragments without spin. Its barriers differed from our DFT code's by a mean 0.004 eV (0.6% of their mean size), and by at most 0.03."], "outcome": "The top is a saddle that was converged on DFT's forces, with a negative curvature along its mode. DFT relaxations from its two sides gave the structures before and after it. Those could stop at 0.05 eV/Å, so either may be a shelf and no true minimum.", "top_above_the_reactants_eV": {"rev-vdW-DF2": 0.28, "r²SCAN+rVV10": 0.36, "optB88-vdW": 0.22, "RPBE": 0.27, "range": "0.14 eV, 50% of their mean size (0.14 eV without RPBE)"}, "top_above_the_free_molecule_eV": {"rev-vdW-DF2": -0.67, "r²SCAN+rVV10": -0.76, "optB88-vdW": -0.72, "RPBE": 0.26, "range": "1.02 eV, 169% of their mean size (0.09 eV without RPBE)", "signs": "differ, but only by RPBE's"}, "reaction_energy_eV": {"rev-vdW-DF2": -1.32, "r²SCAN+rVV10": -1.25, "optB88-vdW": -1.39, "RPBE": -1.52, "range": "0.27 eV, 20% of their mean size (0.14 eV without RPBE)", "signs": "agree"}, "rates": {"about": "By transition-state theory, at kT/h over the highest in free energy of the top and the two sides, with no tunnelling, diffusion or count of equivalent paths. Where two fragments meet, a constant is per site, and is to be multiplied by both coverages. The adsorbate's atoms vibrate harmonically on a rigid slab, with imaginary modes and those under 50 cm⁻¹ raised to that, which understates the entropy of what is loosely bound.", "°C": [200, 300, 400], "forward": {"rev-vdW-DF2_zero_point_change_to_the_top_eV": -0.05, "rev-vdW-DF2_prefactor_over_the_top_at_300_°C_per_s": "1.8e+13", "log10_rate_constant_per_s": {"rev-vdW-DF2": [10.8, 11.3, 11.6], "r²SCAN+rVV10": [9.9, 10.6, 11.0], "optB88-vdW": [11.3, 11.7, 12.0], "RPBE": [10.9, 11.3, 11.7], "range": [1.4, 1.1, 1.0], "range_without_RPBE": [1.4, 1.1, 1.0]}}, "backward": {"rev-vdW-DF2_zero_point_change_to_the_top_eV": -0.02, "rev-vdW-DF2_prefactor_over_the_top_at_300_°C_per_s": "8.2e+11", "log10_rate_constant_per_s": {"rev-vdW-DF2": [-4.9, -2.0, 0.1], "r²SCAN+rVV10": [-5.0, -2.0, 0.0], "optB88-vdW": [-5.1, -2.1, 0.0], "RPBE": [-6.9, -3.6, -1.3], "range": [2.0, 1.6, 1.4], "range_without_RPBE": [0.2, 0.1, 0.1]}}, "from_the_gas": {"about": "Of an ideal gas that is trapped at every collision, and then either leaves or takes this step, on 15 sites a nm².", "collisions_per_site_and_s_at_10_Pa": [12000.0, 11000.0, 10000.0], "log10_chance_per_collision": {"rev-vdW-DF2": [0.0, 0.0, 0.0], "r²SCAN+rVV10": [0.0, 0.0, 0.0], "optB88-vdW": [0.0, 0.0, 0.0], "RPBE": [-5.9, -5.4, -5.0], "range": [5.9, 5.4, 5.0], "range_without_RPBE": [0.0, 0.0, 0.0]}}}, "in_rev-vdW-DF2": {"apart": {"CO2*": "O to 1 Mo; C to 1 Mo and 2 Si; O to 1 Mo and 1 Si", "CO*": "C to 1 Mo", "O*": "O to 1 Mo and 2 Si"}, "along_the_path": {"before": {"eV_against_the_top_on_the_structures_mesh": -0.28, "parting_C2–O3_Å": 1.46, "bonded": "O to 1 Mo; C to 1 Mo and 2 Si; O to 1 Mo and 1 Si"}, "top": {"eV_against_the_top_on_the_structures_mesh": 0.0, "parting_C2–O3_Å": 2.19, "bonded": "O to 1 Mo; C to 1 Mo and 1 Si; O to 1 Mo and 1 Si"}, "after": {"eV_against_the_top_on_the_structures_mesh": -1.45, "parting_C2–O3_Å": 3.37, "bonded": "C to 1 Mo; O to 1 Mo and 1 Si"}}, "at_the_top": {"bonds_to_the_slab_Å": {"O1–Mo(s)": [2.41], "C2–Si(s)": [1.86], "C2–Mo(s)": [2.23], "O3–Si(s)": [1.69], "O3–Mo(s)": [2.11]}, "own_bonds_Å": {"O1–C2": 1.21}, "bader_charge_e": -2.18, "bader_charges_e": {"O1": -1.08, "C2": 0.21, "O3": -1.31}, "work_function_eV": {"clean": 4.45, "with_it": 4.78}, "d_band_centre_of_the_bonded_atoms_when_clean_eV": -0.11, "largest_move_of_a_slab_atom_Å": 0.21, "wavenumbers_cm-1": "38i 159 188 256 326 376 420 593 1644", "structure_Å": "O1 0.00 0.00 2.23; C2 0.46 0.80 1.45; O3 -0.63 2.70 1.32; Mo(s) -0.48 -0.53 -0.06; Si(s) 1.42 1.52 0.02; Si(s) -1.46 1.91 0.07; Mo(s) 0.38 3.97 -0.04"}}, "notes": ["No barrier was sought between the gas and its adsorbed state."], "run_times": ["a search for a fragment's poses with the learned potential PET-MAD (87 atoms): 475 s on 16 vCPUs (Intel Xeon).", "a search for a step's saddles with the learned potential PET-MAD (87 atoms): 1,460 s on 16 vCPUs (AMD EPYC).", "rev-vdW-DF2 search for a saddle and its ends in our DFT code, with the learned potential PET-MAD choosing the steps, 2 runs (87 atoms): 824 to 1,108 s each on 16 vCPUs (AMD EPYC, Intel Xeon).", "rev-vdW-DF2 relaxation of a slab in our DFT code (84 atoms): 23 s on 16 vCPUs (AMD EPYC).", "rev-vdW-DF2 single point on a slab in our DFT code, with a search for lower electronic states, 3 runs (84 to 87 atoms): 35 to 355 s each on 16 vCPUs (AMD EPYC, Intel Xeon).", "r²SCAN+rVV10 single point on a slab in our DFT code, with a search for lower electronic states, 2 runs (84 to 87 atoms): 86 to 251 s each on 16 vCPUs (AMD EPYC, Intel Xeon).", "optB88-vdW single point on a slab in our DFT code, with a search for lower electronic states, 2 runs (84 to 87 atoms): 50 to 63 s each on 16 vCPUs (AMD EPYC, Intel Xeon).", "RPBE single point on a slab in our DFT code, with a search for lower electronic states, 2 runs (84 to 87 atoms): 64 to 101 s each on 16 vCPUs (Intel Xeon).", "searches for saddles and their ends with a learned potential, and not DFT (87 atoms): 21 s on one shared H100.", "rev-vdW-DF2 force constants of an adsorbate by finite differences in our DFT code (87 atoms): 329 s on 16 vCPUs (AMD EPYC)."]}